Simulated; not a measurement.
{"formula": "LaPt3As", "space_group": "I4mm", "property": "orbital make-up of the electronic states", "method": {"name": "r²SCAN, with Löwdin's projections of the states", "program": "our DFT code", "known_error": "In our tests on 61 crystals, our DFT code and VASP agreed within 0.05 eV on a centre and 1 point on a share nine times in ten, but another choice of orbitals often changes a share by 10 to 60% of itself, and typically moves a centre by 0.1 eV, or by 0.3 for an early metal's d and 0.7 for a metal's p."}, "notes": ["Our DFT code projects the states on free atoms' orbitals, made orthogonal by Löwdin's method, and our own script averages over energy, so counts and shares are approximate.", "A shell's centre is the mean energy of the middle 80% of its filled states, over all its element's atoms, and its marks are the means around their 10% and 90% points. Its count includes its share of the bonds, so a formally empty shell has one too.", "Energies are from the Fermi level, and states are counted down to −12 eV, or −17 for La 5d, As 4s and As 4p. A shell may have gaps between its marks, so its centre is a mean and needn't be a level. Weight in a distant band can pull a mark far out, and the centre too.", "Densities of states are of both spins, and are converged to about 5%, except beside narrow peaks and in dips. Those at the Fermi level are averaged over about 0.1 eV, so beside a steep edge they take in its tail.", "The rest of the states lies in shells that aren't named, such as most elements' outer s, or in no orbital, as between the atoms. Most metals' empty p shells aren't projected on, so their neighbours' counts and shares take in part of that weight.", "The d shell of La is wide enough to take in part of the neighbours' states, so its weight in the filled states and at the Fermi level can be too high.", "The f shell of La is empty in the free atom, so its count is mixed in from other states, and its weight in the filled states and at the Fermi level depends much on the projection.", "These states are calculated without spin–orbit coupling, which would split Pt 5d."], "values": {"filled_shells": {"La 5d": {"electrons_per_atom": 2.1, "centre_eV": -3.23, "lower_mark_eV": -7.5, "upper_mark_eV": -0.4}, "La 4f": {"electrons_per_atom": 0.2, "centre_eV": -2.26, "lower_mark_eV": -5.1, "upper_mark_eV": -0.3}, "Pt 5d": {"electrons_per_atom": 8.9, "centre_eV": -3.57, "lower_mark_eV": -5.7, "upper_mark_eV": -1.6}, "As 4s": {"electrons_per_atom": 1.5, "centre_eV": -12.48, "lower_mark_eV": -13.2, "upper_mark_eV": -5.0}, "As 4p": {"electrons_per_atom": 3.4, "centre_eV": -5.19, "lower_mark_eV": -7.1, "upper_mark_eV": -1.0}}, "states_at_the_fermi_level_per_eV_per_atom": 0.47, "mean_states_per_eV_per_atom_in_ranges_from_the_fermi_level": {"−1.5 to 0 eV": 0.47, "−0.3 to 0 eV": 0.53, "0 to 0.3 eV": 0.47, "0 to 1.5 eV": 0.48}, "shares_at_the_fermi_level_percent": {"Pt 5d": 47, "As 4p": 18, "La 5d": 15, "La 4f": 3, "As 4s": 2, "the rest": 15}, "states_at_the_fermi_level_per_eV_per_atom_of_its_element": {"La 5d": 0.35, "La 4f": 0.076, "Pt 5d": 0.37, "As 4s": 0.038, "As 4p": 0.43}}, "structure": {"cell": {"a": 4.131, "c": 11.286}, "sites": [["La", "2a", 0, 0, 0], ["Pt", "2a", 0, 0, 0.4181], ["Pt", "4b", 0, 0.5, 0.2514], ["As", "2a", 0, 0, 0.6307]], "relaxed_in": "r²SCAN", "starting_structure": "a calculated one from the Alexandria database"}, "ground_state": {"method": "r²SCAN", "program": "our DFT code", "energy_above_hull_meV_per_atom": 70, "magnetic_order": "none"}, "notes_on_the_results": {"notes": ["Within 1.5 eV of the Fermi level the density of states, per eV and atom and averaged over about 0.1 eV, is highest (0.84) at the lower end of that range. Within 1.5 eV of the Fermi level it is lowest (0.30) at −1.00 eV."]}, "run_times": {"this_property": ["Our DFT code, r²SCAN single point with density of states (5 atoms, 9×9×9 k-mesh, 17×17×17 k-mesh for the density of states): 2.6 min on 4 vCPUs (Intel Xeon)."]}}